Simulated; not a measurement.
{"formula": "MgGaAlO4", "space_group": "Imma", "property": "spin–orbit splittings at the band edges", "method": {"name": "r²SCAN with spin–orbit coupling", "program": "dft", "known_error": "In our tests on 11 semiconductors with no atom heavier than tellurium, r²SCAN's split-off energies were typically 5% under the measured ones (in Carrier and Wei, arXiv:cond-mat/0403409), while its gaps are usually too narrow, and its spin splittings have had only one test against measurement (Sakano et al., arXiv:1205.3005)."}, "notes": ["The bands, and so the gap, were made self-consistent with spin–orbit coupling, with no atom moved.", "The crystal has an inversion, which with time reversal keeps every level twofold, so no band's spins are split.", "Coordinates of k are in the reciprocal axes of the conventional cell.", "The remaining notes are on the crystal's structure and ground state.", "The gap in r²SCAN is typically 20 to 30% too narrow, by our tests."], "caution": "The crystal's structure or ground state is in some doubt; see the notes after the results.", "structure": {"cell": {"a": 5.724, "b": 5.784, "c": 8.156}, "sites": [["Mg", "4c", 0.25, 0.25, 0.25], ["Ga", "4e", 0, 0.25, 0.635], ["Al", "4a", 0, 0, 0], ["O", "8h", 0, 0.0073, 0.2308], ["O", "8i", 0.2289, 0.25, 0.9993]], "relaxed_in": "r²SCAN", "starting_structure": "a calculated one from the Alexandria database"}, "values": {"r²SCAN_gap_without_the_coupling_eV": 4.18, "r²SCAN_gap_with_the_coupling_eV": 4.18, "valence_top_at": "near k = (0, 0.25, 0)", "conduction_bottom_at": "Γ", "valence_spin_splitting_meV": 0, "valence_spin_splitting_coefficient_α_eV_Å": 0, "conduction_spin_splitting_meV": 0, "conduction_spin_splitting_coefficient_α_eV_Å": 0}, "ground_state": {"method": "r²SCAN", "program": "dft", "energy_above_hull_meV_per_atom": 18, "magnetic_order": "none"}, "notes_on_the_results": {"notes": ["Without the coupling, neither edge is a threefold level that lies clear of the other bands, so no split-off energy is given.", "The remaining notes are on the crystal's structure and ground state.", "The crystal lies 18 meV per atom above another structure of this formula, one from OQMD in space group P4_122."]}, "run_times": {"this_property": ["r²SCAN+SOC single point with band energies (14 atoms, 4×4×4 k-mesh, with a search for the band edges over many further k-points): 9 s on 16 vCPUs (AMD EPYC)."]}}